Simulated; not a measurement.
{"material": "amorphous Al₄₈Si₃₆P₁₆ oxide", "nominal_atomic_percent": {"Al": 16.9, "O": 64.79, "P": 5.63, "Si": 12.68}, "how_its_cells_were_made": "The learned potential PET-MAD-S 1.6 cooled 6 melts of about 98 atoms (starting temperature 3600 to 4100 K) at 79 to 91 K/ps, with its pressure corrected to DFT's, to 45% of their starting temperature, and then to 300 K in a few ps. VASP, in r²SCAN+rVV10 without spin, then relaxed each glass's atoms and volume at 0 K. Springs kept the hot anions from pairing. So fast a quench leaves more disorder than a real glass has, and the composition may really crystallise or unmix.", "cell": "Number 5 of 6. One cell's values scatter about the glass's.", "atoms_in_the_cell": {"Al": 16, "O": 63, "P": 6, "Si": 12}, "structure": {"method": "A learned potential's quench, last relaxed in r²SCAN+rVV10 by our DFT code.", "cubic_cell_side_angstrom": 10.825, "positions_angstrom": {"Al": [[6.9, 10.04, 5.94], [2.92, 0.64, 9.85], [8.83, 2.43, 7.38], [10.37, 6.77, 0.44], [6.01, 7.88, 8.41], [4.53, 10.54, 7.37], [8.26, 0.56, 2.99], [2.44, 4.23, 2.77], [2.35, 5.76, 8.42], [8.68, 8.82, 10.14], [8.99, 5.34, 5.95], [6.58, 4.09, 5.59], [3.72, 5.91, 5.47], [1.32, 5.1, 5.51], [3.97, 10.69, 2.17], [5.47, 2.19, 9.31]], "O": [[8.77, 7.32, 3.42], [2.16, 7.74, 3.1], [9.24, 9.88, 8.83], [2.66, 5.1, 4.33], [3.45, 7.87, 0.64], [2.32, 7.34, 9.22], [3.34, 1.09, 0.72], [1.22, 4.56, 8.93], [1.51, 1.09, 6.09], [4.63, 8.3, 9.37], [8.27, 2.58, 8.97], [4.5, 9.09, 3.13], [7.56, 7.69, 9.28], [5.93, 9.37, 7.42], [1.75, 1.77, 9.24], [8.63, 5.07, 9.56], [8.34, 9.65, 2.84], [4.7, 0.84, 3.45], [7.48, 5.58, 4.87], [6.4, 8.82, 4.8], [10.44, 2.34, 5.06], [9.86, 1.19, 2.89], [8.7, 0.71, 7.0], [9.84, 7.33, 9.68], [8.18, 3.75, 6.37], [9.18, 3.65, 3.17], [5.99, 7.08, 3.17], [10.51, 5.37, 5.23], [8.92, 6.41, 7.28], [2.12, 3.39, 0.34], [6.13, 6.2, 7.95], [10.47, 3.11, 10.27], [2.24, 10.3, 2.49], [2.57, 5.59, 1.7], [4.7, 3.07, 10.56], [2.64, 9.71, 9.94], [5.03, 4.88, 6.15], [5.44, 0.48, 6.02], [3.89, 5.08, 8.66], [0.04, 10.06, 7.04], [4.33, 0.87, 8.7], [7.49, 5.34, 2.21], [1.64, 3.48, 6.13], [5.85, 3.39, 8.04], [7.27, 0.53, 4.49], [9.25, 8.11, 1.1], [10.6, 2.47, 7.44], [6.51, 1.02, 10.11], [0.98, 7.52, 0.8], [0.99, 3.26, 3.04], [3.76, 3.22, 2.31], [6.0, 2.81, 4.67], [9.95, 5.35, 1.28], [1.43, 9.51, 4.93], [5.31, 10.34, 0.97], [4.37, 7.44, 5.03], [8.24, 3.41, 0.68], [7.21, 0.99, 1.68], [7.6, 9.85, 0.17], [10.69, 8.91, 3.01], [8.51, 9.28, 6.42], [2.34, 6.06, 6.64], [2.89, 9.97, 7.06]], "P": [[0.65, 2.36, 6.21], [5.26, 8.2, 4.03], [9.29, 8.54, 2.6], [9.34, 10.17, 7.35], [6.62, 0.15, 0.53], [3.23, 8.3, 9.98]], "Si": [[1.21, 3.2, 9.82], [5.22, 4.87, 7.87], [8.68, 6.49, 8.83], [8.76, 4.42, 1.81], [3.55, 2.75, 0.8], [1.51, 9.2, 3.34], [5.74, 1.25, 4.55], [10.42, 2.61, 3.41], [2.3, 7.11, 1.59], [1.52, 10.29, 6.31], [8.94, 3.52, 10.05], [7.41, 6.35, 3.43]]}}, "density": {"method": "The volume that VASP's r²SCAN+rVV10 gave after the learned potential's quench.", "known_error": "It was 4% from the measured density (root mean square) in 45 oxide glasses and dense films.", "g_per_cm3": 2.57}, "thermal_conductivity": {"method": "Calculated by the harmonic theory of Allen and Feldman, in r²SCAN+rVV10 without spin, by our plane-wave PAW DFT code. That relaxed the cell's atoms again at its volume, to 0.003 eV/Å, and found its force constants by perturbation theory, at 500 eV and Γ. They were interpolated to 4×4×4 wavevectors, with the long-ranged forces of the Born charges. A mode's diffusivity sums its couplings to the others by the heat flux, and we gave that sum's delta function a Gaussian's standard deviation of 1.6 meV, which is four spacings of the lower half of the modes. The modes have Bose–Einstein statistics, and the structure is frozen at every temperature. Anharmonicity, the long free paths of sound waves, any electrons' heat and a film's interfaces are left out.", "known_error": "It usually reads low, and it failed its check on films. For about 55 bulk oxide glasses at room temperature, it gave a median 0.8 of the measured value, and 0.65 to 1.1 for eight in ten. About a quarter of those were measured as diffusivities, which we multiplied by our own heat capacities. For 19 oxide and nitride films the median was 0.8 too, but that range was 0.5 to 1.6, and it predicted the changes between one laboratory's films no better than assuming none. In–Zn and In–Ga–Zn oxides read 0.45 to 0.75, and no oxide of Hf or Zr could be checked. Other temperatures are nearly unchecked, and the cold values can be much lower still, as Si₃N₄'s was at 100 K.", "at_300_k_w_per_m_k": 0.981, "along_x_y_and_z_at_300_k_w_per_m_k": [0.942, 1.06, 0.943], "by_temperature_w_per_m_k": {"100 K": 0.474, "150 K": 0.67, "200 K": 0.808, "250 K": 0.907, "300 K": 0.981, "400 K": 1.08, "500 K": 1.14, "600 K": 1.18}}, "dielectric_response": {"method": "Perturbation theory in r²SCAN+rVV10 by our DFT code, on a shifted 2×2×2 mesh, with the ions' part from the harmonic modes at Γ. One soft mode can dominate that part in a cell.", "known_error": "These weren't themselves checked against measurements. In 356 oxide cells both constants were a median 2% above those of a method in VASP, whose static constant erred by about 25% against measured oxides. That one was 1.6 to 1.8 times too high for five of nine films with much La or Zr, and only 0.4 to 0.6 of the four highest measured constants, those of Nb₂O₅, SrTa₂O₆, LaLuO₃ and a bismuth borate.", "electronic_dielectric_constant": 2.38, "static_dielectric_constant": 5.24, "mean_born_charges_e": {"Al": 2.77, "O": -1.65, "P": 3.58, "Si": 3.17}}, "run_times": ["r²SCAN+rVV10 relaxation, perturbation theory with a field and Allen–Feldman sums in our DFT code (97 atoms): 369 s on 16 vCPUs (AMD EPYC)."]}